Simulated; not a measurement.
{"formula": "LiCa2BiSe4", "space_group": "P2/m", "property": "refractive index and optical absorption", "method": {"name": "r²SCAN+rVV10 by independent particles, moved to HSE06's gap, without excitons, local fields, phonons or spin–orbit coupling", "program": "dft", "known_error": "In our tests on 54 crystals with direct gaps over 1.2 eV, it missed the refractive index measured below the gap by 3% on average, while Abbe numbers were about a quarter too high, and absorption near the edge was often only half the measured."}, "notes": ["If p, d or f levels of Bi form a band edge, spin–orbit coupling mixes them, which can brighten a weak or forbidden transition, though not one that parity forbids, and can shrink the spread between polarisations.", "The onsets share the error of HSE06's gap. In our tests on 56 compounds of Tl, Pb or Bi, HSE06 without spin–orbit coupling missed the measured gap by 0.5 eV on average, and was usually too wide.", "Coordinates of k are in the reciprocal axes of the conventional cell.", "The remaining notes are on the crystal's structure and ground state.", "Without spin–orbit coupling, the gap in r²SCAN+rVV10 of a compound of Pb, Bi or Po can be far wider than the real one, as it is in PbTe and Bi₂Te₃.", "With spin–orbit coupling a gap in r²SCAN+rVV10 is usually too narrow, so it needn't be nearer the real one than the gap without."], "caution": "Some of these results are doubtful; see the notes after them.", "structure": {"cell": {"a": 7.136, "b": 4.157, "c": 7.141, "beta": 108.86}, "sites": [["Li", "1a", 0, 0, 0], ["Ca", "1f", 0, 0.5, 0.5], ["Ca", "1g", 0.5, 0, 0.5], ["Bi", "1e", 0.5, 0.5, 0], ["Se", "2m", 0.245, 0, 0.756], ["Se", "2n", 0.2469, 0.5, 0.2469]], "relaxed_in": "r²SCAN+rVV10", "starting_structure": "a calculated one from the Alexandria database"}, "values": {"refractive_index_at_long_wavelengths": 2.75, "electronic_permittivity": 7.56, "refractive_index_at_589_nm": 3.07, "refractive_index_at_589_nm_by_polarisation": {"at 44° from c": 2.97, "along b": 3.09, "at 25° from a": 3.14}, "birefringence_at_long_wavelengths": 0.103, "birefringence_at_589_nm": 0.166, "abbe_number": null, "onset_of_direct_absorption_at_1_per_μm_eV": 2.41, "onset_above_band_gap_eV": 0.16, "onset_of_direct_absorption_at_10_per_μm_eV": 2.97, "direct_absorption_at_589_nm_per_μm": 0, "efficiency_of_an_ideal_solar_cell_0.5_μm_thick_by_direct_absorption_percent": 13.2}, "ground_state": {"method": "r²SCAN+rVV10", "program": "dft", "energy_above_hull_meV_per_atom": 49, "magnetic_order": "none"}, "notes_on_the_results": {"notes": ["Every transition is moved up by 0.37 eV, which makes the least direct gap 2.30 eV, as in HSE06. The band gap in HSE06 is 2.24 eV, and without phonons nothing is absorbed between the two.", "The transition across r²SCAN+rVV10's least direct gap, at the zone-boundary point k = (0, 0, 0.5), is weak: its Kane energy 2|p|²/m is 0.66 eV, as a mean over polarisations. The first transition at that point whose mean Kane energy is 1 eV or more lies 0.07 eV higher.", "Some polarisation reaches 1 per μm at 2.35 eV, and at 2.65 eV all of them do, a spread of 0.31 eV. The first polarisation lies along b and the last at 35° from c, 90° apart.", "Up to 9 eV, the mean ε₂, smoothed by 0.1 eV, has a peak of 15 at 4.1 eV.", "The mean index rises by 0.3375 from 656 to 486 nm, for an Abbe number of 6.1, which doesn't count, since the crystal absorbs at or near those wavelengths.", "Sunlight (AM1.5G) offers 9.9 mA/cm² above the band gap of 2.24 eV, of which a film 500 nm thick on a mirror, with no reflection at its front, absorbs 7.4 by direct transitions. With only the radiative loss of a perfect absorber with that gap, a film's efficiency would be 13.2%.", "Spin–orbit coupling, which is left out, narrows the least direct gap by 0.66 eV, and may move the onsets by as much. The absorption at 589 nm could then be much stronger. A solar cell's efficiency could be far from this one."]}, "run_times": {"this_property": ["HSE06 single point with band energies (8 atoms, 54 k-points, bands at 6 k-points): 8 s on 16 vCPUs (AMD EPYC).", "r²SCAN+rVV10 single point with independent-particle optics (8 atoms, 80 k-points, 98 bands, k·p interpolation between the k-points): 57 s on 4 vCPUs (Intel Xeon).", "r²SCAN+rVV10 single point with independent-particle optics (8 atoms, 80 k-points, 1 k-point for the optics, 25 empty bands): 28 s on 4 vCPUs (Intel Xeon).", "Together these used 7.8 vCPU-minutes."]}}